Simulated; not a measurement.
{"material": "amorphous Ta₉₄Si₆ oxide", "family": "optical oxide films and glasses", "design": {"base": "Ta", "second": "Si", "second_percent": 6, "third": null, "third_percent": 0, "fourth": null, "fourth_percent": 0}, "nominal_atomic_percent": {"O": 71.18, "Si": 1.73, "Ta": 27.09}, "method": "One cell of this glass, which learned potentials quenched from the melt and DFT then relaxed. One cell's values scatter about the glass's. Springs kept the hot anions from pairing. So fast a quench leaves more disorder than a real glass has, and the composition may really crystallise or unmix. VASP then calculated the cells in r²SCAN+rVV10 at one k-point, without spin. A cell counts as relaxed if no force is over 0.15 eV/Å. A learned potential proposes how the ions follow a strain or a field, and directions in which it slides are pinned. That can leave one cell's modulus a fifth too high. The moduli are Voigt's averages, an upper bound. Neighbours are counted within 1.32 times the cation's usual distance to its three nearest anions, and their means are over the cations. The mean bond length averages each kind of bond's median. The formation energy is from the elements' crystals and molecules, whose runs had their own cutoff and k-meshes, with no correction. The electrons' responses are plain r²SCAN's. The spectrum is of independent electrons on a finer mesh, with the empty bands raised by HSE06's shift. Tauc's line is fitted where α is 30,000 to 200,000 per cm, and no gap is given where it ends well below the cells' lowest transitions. The index is at 633 nm, from ε∞ in a finite field, with that spectrum's dispersion.", "check_against_measurements": {"summary": "Against measurements on dense films and bulk glasses of oxides and oxynitrides, this method's mean error, and its root-mean-square error in a change, were: density 1% low and 5% (45 cases); Young's modulus 18% low and 21% (29 cases); index 1% high and 3% (34 cases); dielectric constant κ 3% low and 37% (76 cases); Tauc gap 13% low and 23% (31 cases, and 1 with no value). Over amorphous materials of all sorts, they were 1% high and 2% for 50 bond lengths, and 1% high and 13% for 53 coordination numbers. No formation energy or thermal conductivity was compared.", "properties": {"density": {"bar": "met", "least_change_taken_as_resolved": "12%"}, "Young's modulus": {"bar": "missed, with an error in a change of 21% (23% among films), against a bar of 11% and 64% for predicting no change", "least_change_taken_as_resolved": "26%"}, "refractive index": {"bar": "missed, with an error in a change of 4.1% among films, against a bar of 3.5% and 19% for predicting no change", "least_change_taken_as_resolved": "7%"}, "dielectric constant κ": {"bar": "missed, with an error in a change of 37% (45% among films), against a bar of 15% and 90% for predicting no change", "least_change_taken_as_resolved": "57%"}, "Tauc gap": {"bar": "missed, with an error in a change of 23%, against a bar of 9% and 39% for predicting no change", "least_change_taken_as_resolved": "26%"}, "mean bond length": {"bar": "missed, with an error in a change of 2.7% among films, against a bar of 2% and 22% for predicting no change", "least_change_taken_as_resolved": "4%"}, "mean coordination number": {"bar": "missed, with an error in a change of 13% (15% among films), against a bar of 10% and 69% for predicting no change", "least_change_taken_as_resolved": "17%"}}}, "atoms_in_the_cell": {"O": 72, "Si": 1, "Ta": 28}, "density_g_per_cm3": 7.394, "youngs_modulus_gpa": 92.615, "mean_coordination": 5.724, "mean_bond_length_angstrom": 1.97, "formation_energy_ev_per_atom": -3.031, "static_dielectric_constant": 16.103, "refractive_index": 2.092, "tauc_gap_ev": 4.668, "bulk_modulus_gpa": 73.948, "shear_modulus_gpa": 35.862, "electronic_dielectric_constant": 4.199, "hse06_gap_between_levels_at_gamma_ev": 4.487, "failures": [], "structure_from_the_learned_potential": {"cubic_cell_side_angstrom": 11.354, "positions_angstrom": {"O": [[8.313, 3.43, 0.133], [4.751, 3.787, 4.928], [10.491, 10.999, 2.997], [4.839, 1.277, 7.643], [0.8, 8.228, 7.642], [3.214, 2.759, 0.283], [9.201, 3.109, 2.997], [9.77, 6.66, 7.959], [10.017, 9.203, 9.472], [6.344, 2.773, 9.231], [4.209, 1.808, 2.709], [9.009, 1.152, 1.324], [4.758, 4.942, 2.862], [9.595, 10.129, 0.579], [2.967, 10.604, 6.372], [4.063, 6.244, 6.904], [1.131, 10.534, 1.128], [7.79, 7.175, 6.561], [11.107, 0.656, 10.586], [5.841, 8.611, 11.047], [3.896, 6.035, 0.611], [8.37, 5.282, 4.634], [10.553, 7.723, 1.746], [8.299, 4.704, 8.529], [7.027, 10.976, 7.186], [3.739, 11.272, 0.975], [5.787, 3.333, 0.881], [7.202, 4.707, 2.378], [5.326, 10.408, 8.946], [6.242, 5.408, 10.623], [2.24, 6.296, 3.547], [8.17, 1.533, 8.222], [4.604, 8.919, 2.039], [9.796, 9.311, 6.321], [0.487, 10.747, 5.422], [6.381, 7.022, 1.661], [10.804, 0.611, 7.808], [6.579, 1.073, 1.435], [5.682, 0.17, 4.718], [2.784, 6.455, 9.488], [2.134, 0.486, 8.852], [5.169, 1.065, 10.391], [8.847, 7.109, 10.969], [2.627, 9.918, 3.429], [0.378, 2.033, 1.468], [10.521, 5.22, 6.066], [5.626, 8.745, 5.858], [5.74, 6.524, 4.557], [2.136, 4.272, 5.439], [0.46, 7.482, 10.654], [10.799, 3.066, 8.001], [7.097, 9.659, 1.654], [3.196, 8.683, 11.053], [6.665, 2.673, 3.723], [9.35, 0.753, 5.469], [3.267, 8.632, 8.331], [1.302, 5.508, 7.639], [8.789, 3.422, 6.143], [11.182, 2.949, 5.219], [1.829, 7.895, 1.648], [1.308, 5.271, 0.603], [8.164, 9.908, 4.45], [3.335, 1.637, 5.385], [7.494, 11.305, 10.267], [2.139, 3.658, 2.632], [2.484, 7.913, 5.755], [1.805, 2.464, 7.457], [11.018, 5.435, 3.371], [0.921, 3.006, 10.293], [6.611, 5.028, 6.378], [0.321, 8.464, 4.217], [5.787, 7.598, 8.394]], "Si": [[5.974, 8.534, 1.291]], "Ta": [[1.943, 9.564, 5.11], [10.353, 8.394, 7.84], [10.132, 8.237, 11.229], [8.664, 5.486, 6.79], [2.195, 6.874, 11.169], [3.033, 4.68, 3.827], [3.085, 0.951, 7.174], [7.896, 11.074, 0.681], [9.997, 4.169, 4.342], [1.506, 3.395, 0.688], [5.848, 6.89, 6.54], [6.697, 10.214, 5.559], [10.051, 10.539, 4.77], [0.767, 3.993, 6.707], [4.908, 1.898, 4.346], [2.914, 9.645, 1.471], [6.405, 4.828, 4.264], [7.649, 2.804, 1.883], [5.55, 5.406, 1.112], [0.546, 1.493, 9.08], [4.671, 1.595, 0.698], [9.504, 1.885, 7.033], [11.001, 0.301, 1.17], [0.51, 7.151, 2.932], [4.782, 8.768, 9.457], [6.384, 0.772, 8.796], [2.472, 7.081, 7.56], [7.353, 4.076, 9.988]]}}, "structure_relaxed_by_dft": {"cubic_cell_side_angstrom": 11.195, "positions_angstrom": {"O": [[8.372, 3.482, 0.136], [4.783, 3.606, 5.039], [10.568, 10.828, 2.953], [4.754, 1.367, 7.47], [0.873, 7.982, 6.841], [3.241, 2.818, 0.471], [9.137, 3.015, 2.991], [9.491, 7.271, 7.36], [10.41, 9.169, 9.172], [6.643, 2.763, 9.064], [4.42, 1.474, 2.807], [8.954, 1.075, 1.315], [4.721, 4.525, 2.811], [9.577, 9.922, 0.476], [2.549, 10.498, 6.316], [3.908, 5.832, 6.941], [1.178, 10.336, 0.986], [7.316, 7.526, 6.175], [10.829, 0.747, 10.41], [5.693, 8.366, 10.793], [3.842, 5.845, 0.715], [8.254, 5.406, 4.537], [10.494, 7.455, 1.558], [8.274, 5.077, 8.321], [6.605, 10.432, 7.403], [3.702, 11.08, 0.921], [5.848, 3.211, 0.909], [7.181, 4.638, 2.369], [4.831, 10.447, 9.041], [6.158, 5.265, 10.469], [2.381, 6.035, 3.432], [7.904, 1.3, 7.683], [4.599, 8.768, 2.03], [8.927, 9.714, 6.42], [0.046, 9.942, 5.66], [6.341, 6.846, 1.639], [10.667, 0.657, 7.593], [6.579, 0.983, 1.378], [6.072, 0.142, 4.984], [3.118, 6.393, 9.434], [2.076, 0.559, 8.801], [5.152, 1.278, 10.244], [8.801, 7.094, 10.501], [2.476, 9.706, 3.528], [0.395, 1.984, 1.49], [10.315, 5.257, 6.095], [5.337, 8.765, 5.392], [5.305, 6.284, 4.341], [1.953, 4.411, 5.533], [0.59, 7.183, 10.357], [10.498, 3.092, 8.037], [7.071, 9.409, 1.514], [3.112, 8.572, 10.965], [6.651, 2.648, 3.706], [9.156, 0.94, 5.118], [2.791, 8.608, 8.375], [1.143, 5.508, 7.939], [8.509, 3.51, 6.034], [10.905, 2.863, 5.396], [1.907, 7.755, 1.641], [1.237, 5.286, 0.946], [8.086, 9.69, 4.094], [3.286, 1.587, 5.268], [7.39, 11.09, 10.04], [2.121, 3.4, 2.811], [3.078, 7.756, 5.791], [1.719, 2.522, 7.386], [10.908, 5.152, 3.396], [0.968, 3.048, 10.248], [6.472, 5.249, 6.267], [0.532, 7.934, 4.126], [5.37, 7.755, 8.01]], "Si": [[5.907, 8.324, 1.195]], "Ta": [[1.849, 9.072, 5.222], [10.393, 8.857, 7.36], [10.168, 8.089, 10.907], [8.397, 5.84, 6.569], [2.3, 6.765, 11.086], [3.072, 4.432, 3.958], [2.959, 1.003, 7.064], [7.833, 10.842, 0.596], [9.759, 4.056, 4.404], [1.503, 3.384, 0.844], [5.307, 6.971, 6.188], [6.921, 9.675, 5.742], [9.715, 10.475, 4.566], [0.617, 4.114, 6.811], [5.071, 1.654, 4.481], [2.887, 9.508, 1.633], [6.311, 4.677, 4.232], [7.637, 2.713, 1.803], [5.531, 5.205, 1.138], [0.498, 1.58, 8.972], [4.635, 1.539, 0.774], [9.361, 1.919, 6.786], [10.901, 0.259, 1.104], [0.597, 6.732, 2.737], [4.458, 8.715, 9.35], [6.213, 0.733, 8.638], [2.458, 6.896, 7.607], [7.481, 4.179, 9.787]]}}, "run_times": ["melt and quench on the learned potential PET-MAD-S 1.6 (with VASP's single points, to correct its pressure), 6 runs (97 to 101 atoms): 3,258 to 7,306 s each on 4 vCPUs (AMD EPYC, Intel Xeon).", "r²SCAN+rVV10 relaxation in VASP, 6 runs (97 to 101 atoms): 617 to 2,786 s each on 16 vCPUs (AMD EPYC).", "r²SCAN response to a field in VASP, 4 runs (97 to 101 atoms): 1,074 to 2,690 s each on 16 vCPUs (AMD EPYC, Intel Xeon).", "r²SCAN+rVV10 force constants in VASP, 4 runs (97 to 101 atoms): 680 to 1,080 s each on 16 vCPUs (AMD EPYC).", "r²SCAN+rVV10 elastic constants in VASP, 6 runs (97 to 101 atoms): 853 to 3,107 s each on 16 vCPUs (AMD EPYC, Intel Xeon).", "HSE06 levels in VASP, 4 runs (97 to 101 atoms): 245 to 391 s each on 16 vCPUs (AMD EPYC).", "r²SCAN optical spectrum in VASP, 4 runs (97 to 101 atoms): 595 to 888 s each on 16 vCPUs (AMD EPYC, Intel Xeon)."]}